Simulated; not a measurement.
{"material": "A free film of α (corundum, R-3c) Al2O3 with (0001) faces, 8 layers of cations thick, at its crystal's own lattice, with 3 × (H2O taken up) on each face of the cell", "series": ["A free film of α (corundum, R-3c) Al2O3 with (0001) faces, 8 layers of cations thick, at its crystal's own lattice, with both faces ended alike. What changes is the ending.", "A free film of α (corundum, R-3c) Al2O3 with (0001) faces, 8 layers of cations thick, at its crystal's own lattice, with n × (H2O taken up) on each face of the cell. What changes is the number n."], "method": "Plane-wave PAW DFT in VASP 6.6.1, with static nuclei and a 600 eV cutoff, on a neutral periodic film of Al16O30H12 with 14 Å of vacuum and a dipole correction. It was cut from the crystal's r²SCAN+rVV10 structure (indexed on a cell of 4.750, 4.750 and 12.963 Å at 90.0°, 90.0° and 120.0°), with a face of 4.750 × 4.750 Å at 60.0°. Energies are on a 3×3 k-mesh. Levels are on a 4×4 one with Γ, which can miss a band's edge, and so are HSE06's energies, as differences from r²SCAN+rVV10's. One-shot HSE06 is HSE06's energy and levels on r²SCAN+rVV10's orbitals, without self-consistency. There is no vibrational energy, substrate or electrode. The learned potential PET-MAD, with an electrostatic term of ours, relaxed 1553 arrangements of a face on 3 cuts of the crystal, with the inside held, and then 96 whole films. With its steps, r²SCAN+rVV10 relaxed 7 structures, and this is the lowest that keeps the phase. The others ended +0.02, +0.02, +0.05, +0.05, +0.10 and +0.14 eV from it. No larger cell was searched, and no other phase unless the film fell into it. Every atom was free, with no symmetry. The other functionals' values are single points on that structure and on its crystal's. By our own marks, a film keeps its phase if at most a twentieth of its middle layers' bonds break, as few are new, and as vectors they lie within 0.35 Å of the crystal's on average. A bond that moves by over 1.2 Å counts as broken.", "known_errors": ["r²SCAN+rVV10's adsorption energies of water, with no vibrations, against 10 heats measured on oxides' powders: 39% off on average (our mark is 25%), and 10 are too large in size; the changes between them are 59% off (mark 50%), and 26 of 33 go the right way. This missed our marks.", "r²SCAN+rVV10's adsorption energies of water and ammonia, with no vibrations, against 6 from thermal desorption off single faces of TiO2 and MgO: 24% off on average (our mark is 25%), and 5 are too large in size; the changes between them are 40% off (mark 50%), and 6 of 6 go the right way. This met our marks.", "r²SCAN+rVV10's surface energies with water, against 7 measured on powders: 62% off on average (our mark is 25%), and 0 are too large in size; the changes between them are 92% off (mark 50%), and 13 of 17 go the right way. This missed our marks.", "The crystals' ionisation energies in HSE06, one-shot or self-consistent, against 9 from photoemission on oxides and GaN: 7% off on average (our mark is 10%), and 3 are too large in size; the changes between them are 71% off (mark 50%), and 24 of 27 go the right way. This missed our marks.", "A search with twice the effort, from another seed, found a lower form, by over 0.02 J/m², in 3 of 34 films with an ending or moved ions that keep their phase. The largest gain was 0.09 J/m², or 8% of their mean surface energy.", "The records give the forms so found, but a film with no such start may have missed as much.", "With hydrogen on the faces, the levels depend on which of several nearly tied arrangements is lowest. In 33 of our first 94 watered films with several forms, those within 0.1 eV of each other differed by over 0.5 eV in the vacuum's step, and by up to 1.9 eV, or 30% of an ionisation energy.", "In PBEsol, Quantum ESPRESSO's energies for each area differ from VASP's by 1.1% on average, in 82 of our bare films.", "On average over the 27 of our bare Al2O3 films that had both, one-shot HSE06 differs from self-consistent HSE06 by 0.2% in the energy for each area, +0.06 eV (+0.8%) in the ionisation energy and -0.01 eV (-0.2%) in the gap."], "doubts": ["Some of these results are doubtful; see the notes after them."], "thickness_at_the_crystal's_density_nm": 1.73, "r²SCAN+rVV10_phase": "Of the 72 bonds that its middle has as cut, it has broken 0, and it has made 0 new. As vectors they lie 0.03 Å from the crystal's. The coordination there is 5.8. So it keeps its phase.", "energies": {"about": "The film's energy over that of its crystal and the gases, for the area of its two faces, so it's their mean. The cell takes up 6 H2O, as free molecules at 0 K.", "surface_energy_J_per_m2": {"r²SCAN+rVV10": -0.739, "r²SCAN": -0.593, "PBEsol": -0.727, "LDA": -1.576, "one-shot HSE06": -0.185}, "the_compound's_usual_phase": "α (corundum, R-3c)", "the_film's_energy_over_that_phase's_crystal_and_the_gases_meV_per_cation": {"r²SCAN+rVV10": -112.7, "r²SCAN": -90.4, "PBEsol": -110.8, "LDA": -240.2, "one-shot HSE06": -28.2}, "coverage": "15.36 × (H2O taken up) per nm²", "energy_of_the_change_from_the_bare_film_eV": {"for": "each (H2O taken up)", "r²SCAN+rVV10": -1.175, "r²SCAN": -1.021, "PBEsol": -1.048, "LDA": -1.464, "one-shot HSE06": -0.784, "methods_agree_on_the_sign": "yes"}}, "r²SCAN+rVV10_stress": {"about": "The film's stress beyond its crystal's, as the mean of its two faces. It's positive where a face would shrink, and x is along the cell's first axis.", "surface_stress_N_per_m": {"xx": -3.2, "yy": -1.68, "xy": 0.42}}, "levels_eV": {"the_top's_vacuum_over_the_bottom's": {"r²SCAN+rVV10": -0.01, "r²SCAN": -0.01, "PBEsol": -0.01, "LDA": -0.01}, "about_the_edges": "Against the vacuum beside each face. The film's own edges are its last filled and first empty levels, wherever in the film they lie. The crystal's edges are those of the bulk, placed by the mean potential at the middle layers' cations, so they leave out surface states and confinement.", "the_film's_own_edges": {"r²SCAN+rVV10": {"top": {"ionisation_energy": 5.48, "electron_affinity": 0.59}, "bottom": {"ionisation_energy": 5.5, "electron_affinity": 0.61}, "gap": 4.89}, "one-shot HSE06": {"top": {"ionisation_energy": 6.34, "electron_affinity": 0.64}, "bottom": {"ionisation_energy": 6.35, "electron_affinity": 0.66}, "gap": 5.69}}, "the_crystal's_edges": {"r²SCAN+rVV10": {"top": {"ionisation_energy": 5.7, "electron_affinity": -1.49}, "bottom": {"ionisation_energy": 5.71, "electron_affinity": -1.48}, "gap": 7.19}, "one-shot HSE06": {"top": {"ionisation_energy": 6.51, "electron_affinity": -1.63}, "bottom": {"ionisation_energy": 6.52, "electron_affinity": -1.61}, "gap": 8.14}}, "change_in_the_crystal's_ionisation_energy_from_the_bare_film_as_the_faces'_mean": {"r²SCAN+rVV10": -1.06, "one-shot HSE06": -1.06, "methods_agree_on_the_sign": "yes"}}, "r²SCAN+rVV10_structure": {"about": "Coordinations are Hoppe's effective ones, with their weighted bond lengths. An anion's charge is Bader's, with its hydrogens'. A face's anions are those down to 1.2 Å under its outer layer of cations. As cut, each layer has cations at more than one height, and the spacings are between the layers' mean heights, not between single planes.", "space_group_within_0.05_A": "P-1", "its_cut_leaves_two_like_faces": true, "the_crystal": {"coordination": 5.8, "bond_A": 1.899, "bader_charge_e": 2.52, "anions": ["6 O on 4 cations at 1.91 Å, -1.68 e"]}, "layers_of_cations_from_the_top": {"coordination": [5.7, 5.8, 5.8, 5.8, 5.8, 5.8, 5.8, 5.7], "bond_A": [1.885, 1.906, 1.899, 1.898, 1.898, 1.899, 1.906, 1.885], "bader_charge_e": [2.52, 2.52, 2.52, 2.52, 2.52, 2.52, 2.52, 2.52]}, "spacings_between_them_A": [2.092, 2.227, 2.153, 2.159, 2.153, 2.227, 2.092], "their_changes_from_the_crystal's_percent": [-3.2, 3.1, -0.4, -0.1, -0.4, 3.1, -3.2], "each_face's_anions_and_any_foreign_ones_inside": {"top": ["2 O on 3 cations at 1.85 Å, -1.63 e", "1 OH on 1 cation at 1.93 Å, -0.78 e", "1 OH on 3 cations at 1.96 Å, -0.88 e", "2 OH2 on 1 cation at 2.02 Å, -0.06 e"], "bottom": ["2 O on 3 cations at 1.85 Å, -1.63 e", "1 OH on 1 cation at 1.93 Å, -0.78 e", "1 OH on 3 cations at 1.96 Å, -0.88 e", "2 OH2 on 1 cation at 2.02 Å, -0.06 e"]}, "cell_A": [[4.75, 0.0, 0.0], [2.375, 4.113, 0.0], [0.0, 0.0, 35.1]], "fractional_positions": {"H": "0.2651 0.9668 0.8011; 0.7469 0.7913 0.7854; 0.5267 0.2655 0.7838; 0.0759 0.4876 0.7769; 0.5258 0.4986 0.7512; 0.5588 0.9567 0.7376; 0.4370 0.0416 0.2625; 0.4700 0.4997 0.2488; 0.9200 0.5107 0.2231; 0.4691 0.7326 0.2162; 0.2490 0.2069 0.2147; 0.7308 0.0313 0.1989", "O": "0.9770 0.7235 0.7817; 0.3026 0.0513 0.7779; 0.6641 0.3458 0.7735; 0.3442 0.6702 0.7164; 0.6613 0.9972 0.7158; 0.9866 0.3515 0.7137; 0.6337 0.3360 0.6542; 0.3370 0.0221 0.6539; 0.0162 0.6461 0.6538; 0.9977 0.3061 0.5925; 0.3039 0.6934 0.5923; 0.6921 0.0008 0.5921; 0.3583 0.9727 0.5308; 0.9712 0.6658 0.5308; 0.6649 0.3600 0.5308; 0.3316 0.6387 0.4692; 0.0252 0.3328 0.4692; 0.6382 0.0259 0.4692; 0.3041 0.9979 0.4079; 0.6924 0.3053 0.4077; 0.9986 0.6926 0.4075; 0.9798 0.3524 0.3462; 0.6591 0.9764 0.3461; 0.3623 0.6625 0.3458; 0.0093 0.6469 0.2863; 0.3345 0.0013 0.2842; 0.6516 0.3283 0.2836; 0.3317 0.6524 0.2266; 0.6932 0.9469 0.2221; 0.0189 0.2747 0.2184", "Al": "0.0153 0.0214 0.7412; 0.3162 0.3502 0.6891; 0.6657 0.6588 0.6808; 0.9982 0.0014 0.6303; 0.3322 0.3317 0.6157; 0.6645 0.6667 0.5685; 0.9980 0.9993 0.5547; 0.3316 0.3328 0.5068; 0.6649 0.6659 0.4932; 0.9985 0.9994 0.4453; 0.3319 0.3320 0.4315; 0.6640 0.6669 0.3843; 0.9978 0.9972 0.3698; 0.3302 0.3398 0.3192; 0.6796 0.6482 0.3109; 0.9806 0.9770 0.2588"}}, "notes_on_the_results": {"doubts": ["The first empty level of the film lies so near the vacuum's that it may be a state of the vacuum."]}, "run_times": ["a crystal's r²SCAN+rVV10 relaxation in VASP, with steps from PET-MAD (10 atoms): 409 s on 8 vCPUs (AMD EPYC).", "a search of the faces with the learned potential PET-MAD, 10 runs (40 to 58 atoms): 109 to 909 s each on 16 vCPUs (AMD EPYC, Intel Xeon).", "a film's r²SCAN+rVV10 relaxation in VASP, with steps from PET-MAD, 8 runs (40 to 58 atoms): 428 to 1,132 s each on 16 vCPUs (AMD EPYC, Intel Xeon).", "relaxations with the learned potential PET-MAD, 3 runs (40 to 58 atoms): 22 to 42 s each on 8 vCPUs (AMD EPYC, Intel Xeon).", "a film's single points in VASP, in r²SCAN+rVV10, r²SCAN, PBEsol and the LDA, with Bader's charges by critic2, 2 runs (40 to 58 atoms): 370 to 654 s each on 16 vCPUs (AMD EPYC).", "a film's one-shot HSE06 single point in VASP, after one in r²SCAN+rVV10, 2 runs (40 to 58 atoms): 547 to 922 s each on 16 vCPUs (AMD EPYC).", "a crystal's single points in VASP, in r²SCAN+rVV10, r²SCAN, PBEsol and the LDA, with Bader's charges by critic2, 2 runs (10 atoms): 139 to 185 s each on 8 vCPUs (AMD EPYC).", "a crystal's one-shot HSE06 single point in VASP, after one in r²SCAN+rVV10 (10 atoms): 135 s on 16 vCPUs (AMD EPYC).", "a crystal's one-shot HSE06 single point in VASP, after one in r²SCAN+rVV10 (10 atoms): 212 s on 8 vCPUs (AMD EPYC).", "a molecule's r²SCAN+rVV10 relaxation in VASP, and its single points in the other functionals (3 atoms): 457 s on 16 vCPUs (AMD EPYC)."]}